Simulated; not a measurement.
{"material": "amorphous Si₂₉In₁₄Te₃₈Se₁₉", "nominal_atomic_percent": {"In": 14.0, "Se": 19.0, "Si": 29.0, "Te": 38.0}, "how_its_cells_were_made": "A learned potential (a NEP) cooled 6 melts of about 100 atoms (starting temperature 1200 K) at 0.7 K/ps, under 0.3 GPa, and another, PET-MAD, annealed them. VASP, in r²SCAN+rVV10 without spin, then relaxed each glass's atoms and volume at 0 K. The melts were cooled under a load, which was chosen to bring six trial glasses near their measured densities. So fast a quench leaves more disorder than a real glass has, and the composition may really crystallise or unmix.", "cells": 6, "density": {"method": "The volume that VASP's r²SCAN+rVV10 gave after the learned potential's quench.", "known_error": "It was about 4% under the measured density in 32 chalcogenide glasses and films.", "g_per_cm3": 4.45}, "thermal_conductivity": {"method": "Calculated by the harmonic theory of Allen and Feldman, in r²SCAN+rVV10 without spin, by our plane-wave PAW DFT code. That relaxed each cell's atoms again at its volume, to 0.003 eV/Å, and found its force constants by perturbation theory, at 300 eV and Γ. They were interpolated to 4×4×4 wavevectors, with the long-ranged forces of the Born charges. A mode's diffusivity sums its couplings to the others by the heat flux, and we gave that sum's delta function a Gaussian's standard deviation of 0.36 to 0.38 meV, which is four spacings of the lower half of the modes. The modes have Bose–Einstein statistics, and the structure is frozen at every temperature. Anharmonicity, the long free paths of sound waves, any electrons' heat and a film's interfaces are left out.", "known_error": "It usually reads low, and it failed its check on changes. For about 35 chalcogenide glasses and films at room temperature, it gave a median of about 0.75 of the measured value, and 0.6 to 1.15 for eight in ten. Most bulk selenides read about 0.7, as did Ge₂Sb₂Te₅, the best-measured film, while one laboratory's films and two Te-rich glasses mostly read high. It followed the changes among bulk Ge–Ga–Se glasses, but among like tellurides it did worse than assuming none. Other temperatures are unchecked, and many such glasses soften or crystallise below 600 K.", "numerical_tests": "In tests on about ten chalcogenide cells, another k-point moved the value at 300 K by up to 4%, and the recommended 500 eV by about 1% at most. Leaving out the Born charges' forces lowered it by 2 to 6%. VASP's force constants, with our own sum, gave 7% more in one cell. Twice the atoms moved GeSe₂'s by −1 ± 3%.", "at_300_k_w_per_m_k": 0.131, "its_standard_error_over_the_cells": 0.002, "by_cell_at_300_k_w_per_m_k": {"1": 0.138, "2": 0.121, "3": 0.136, "4": 0.132, "5": 0.132, "6": 0.128}, "thermal_diffusivity_at_300_k_mm2_per_s": 0.112, "by_temperature_w_per_m_k": {"100 K": 0.118, "150 K": 0.125, "200 K": 0.128, "250 K": 0.13, "300 K": 0.131, "400 K": 0.132, "500 K": 0.133, "600 K": 0.133}}, "minimum_thermal_conductivity": {"method": "Cahill and Pohl's formula, for comparison, with the speeds of sound from Voigt's averages of VASP's r²SCAN+rVV10 elastic constants. For those a learned potential proposed how the ions follow a strain.", "known_error": "It reads high. For about 35 chalcogenides, the value at 300 K was a median 1.3 times the measured one, and 1.1 to 2.1 for eight in ten. Such cells' Young's moduli average about 14% under the measured ones, so the speeds are probably a little low.", "longitudinal_and_transverse_speeds_km_per_s": [2.48, 1.37], "at_300_k_w_per_m_k": 0.28, "at_high_temperature_w_per_m_k": 0.28}, "thermodynamics": {"method": "Our harmonic sums over the same r²SCAN+rVV10 modes of our DFT code, at constant volume.", "known_error": "They weren't checked against measurements. They leave out anharmonicity, expansion, the glass transition and the configurational entropy.", "heat_capacity_j_per_g_k": {"100 K": 0.187, "150 K": 0.221, "200 K": 0.242, "250 K": 0.254, "300 K": 0.262, "400 K": 0.271, "500 K": 0.276, "600 K": 0.278}, "vibrational_entropy_at_300_k_j_per_k_and_mole_of_atoms": 40.5, "zero_point_energy_mev_per_atom": 31.2}, "vibrations": {"method": "Our sums over the same harmonic r²SCAN+rVV10 modes and Allen–Feldman diffusivities of our DFT code, with the cells pooled. A participation ratio is 1 where all atoms share a mode's energy equally.", "known_error": "They weren't checked against measurements. In four cells of various glasses, VASP's wavenumbers agreed within about 5 cm⁻¹ (root mean square). So small a cell describes the lowest band poorly, and overstates a localised mode's participation ratio.", "columns": ["per cent of the modes", "their mean diffusivity in mm²/s", "per cent of the conductivity at 300 K", "their mean participation ratio at Γ", "per cent of the infrared intensity at Γ, by the Born charges of every cell"], "by_wavenumber_per_cm": {"0 to 50": [18.3, 0.272, 48.0, 0.32, 2.1], "50 to 100": [26.7, 0.14, 35.8, 0.35, 6.8], "100 to 150": [16.1, 0.06, 9.1, 0.25, 6.8], "150 to 200": [9.4, 0.022, 1.9, 0.11, 8.8], "200 to 250": [3.4, 0.009, 0.3, 0.07, 5.8], "250 to 300": [2.8, 0.01, 0.2, 0.06, 7.5], "300 to 350": [6.4, 0.031, 1.6, 0.07, 23.8], "350 to 400": [8.1, 0.042, 2.5, 0.09, 26.3], "400 to 450": [5.0, 0.018, 0.6, 0.06, 8.5], "450 to 500": [2.9, 0.004, 0.1, 0.04, 3.0], "500 to 550": [0.9, 0.002, 0.0, 0.03, 0.7]}}, "dielectric_response": {"method": "Perturbation theory in r²SCAN+rVV10 by our DFT code, on one shifted k-point, with the ions' part from the harmonic modes at Γ. One soft mode can dominate that part in a cell, so these are medians over every cell.", "known_error": "These weren't checked against measurements, and defect levels in a quenched cell's gap can inflate them. In 99 chalcogenide cells the electronic constant was a median 6% above that of a method in VASP, and the static one 9%. In cells 1, 3, 4, 5 and 6, the program warned that the k-points may be too few for this response.", "electronic_dielectric_constant": 8.73, "static_dielectric_constant": 14.9, "mean_born_charges_e": {"In": 2.35, "Se": -1.66, "Si": 1.67, "Te": -1.3}}, "run_times": ["r²SCAN+rVV10 relaxation, perturbation theory with a field and Allen–Feldman sums in our DFT code, 6 runs (100 atoms): 656 to 1,086 s each on 16 vCPUs (AMD EPYC)."]}